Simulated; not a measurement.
{"formula": "Ag4Br3F2", "space_group": "C2/c", "property": "relaxed structure and formation energy", "method": {"name": "r²SCAN", "program": "dft", "known_error": "On oxides and halides in our tests, it missed measured formation enthalpies by 0.07 eV per atom and volumes by 1% on average. Its competing phases and elements may have used any of our builds. Put on one zero, their energies agreed within 0.13 meV per atom in nine of ten, but about one magnetic run in fifty ended in another state."}, "notes": ["A learned potential took the relaxation's first steps, and DFT finished it. No distortion of lower symmetry was looked for, except any that an order of spins or orbitals brings, so the crystal may be unstable against one.", "The hull is built from a list of measured and predicted phases of these elements, in the same method. Most of those were relaxed by a learned potential and then loosely by DFT, which in a few left the potential's cell as it was.", "In our tests the cohesive energies of 22 transition metals missed by 0.4 eV per atom on average, and a compound carries its elements' errors in proportion.", "The states at the Fermi level are averaged over about 0.1 eV.", "A label such as Ag1 counts that element's sites, in the structure's order.", "The formation energy is relative to fcc Ag, solid Br₂ and F₂ molecules.", "Our list of phases has no other structure of this formula, so none was compared."], "caution": "Some of these results are doubtful; see the notes after them.", "values": {"formation_energy_eV_per_atom": -0.717, "energy_above_hull_meV_per_atom": 38, "cohesive_energy_eV_per_atom": 2.63, "band_gap_eV": 0.0, "states_at_fermi_level_per_eV_per_atom": 0.36, "unenhanced_sommerfeld_coefficient_mJ_per_K2_per_mol_of_atoms": 0.84, "density_g_per_cm3": 5.8, "volume_Å3_per_atom": 22.54, "magnetic_order": "none", "dimensions_of_bonding": 3, "is_polar": false, "nearest_neighbours_Å": {"Ag–F": 2.21, "Ag–Br": 2.63}, "neighbours": {"Ag1": "2 F at 2.44 and 2.65 Å, 3 Br (1 at 2.65, 1 at 2.72 and 1 at 2.82 Å) and 2 Ag at 3.00 and 3.12 Å", "Ag2": "2 F at 2.21 and 2.26 Å (158° apart), 3 Br (1 at 2.63, 1 at 2.64 and 1 at 3.00 Å) and 1 Ag at 3.12 Å", "Br1": "4 Ag (2 at 2.63 and 2 at 2.72 Å)", "Br2": "4 Ag at 2.64 to 3.00 Å", "F": "4 Ag at 2.21 to 2.65 Å"}, "lowest_mixture_of_other_formulas": [{"formula": "Ag3Br2F2", "space_group": "C2/m", "share_of_atoms": 0.778, "formation_energy_eV_per_atom": -0.841, "structure_is_from": "OQMD"}, {"formula": "AgBr", "space_group": "Fm-3m", "share_of_atoms": 0.222, "formation_energy_eV_per_atom": -0.456, "structure_is_from": "the Materials Project"}], "energy_above_that_mixture_meV_per_atom": 38}, "structure": {"cell": {"a": 13.893, "b": 7.848, "c": 7.724, "beta": 105.52}, "sites": [["Ag", "8f", 0.1075, 0.178, 0.3569], ["Ag", "8f", 0.1905, 0.4522, 0.8646], ["Br", "4e", 0, 0.4674, 0.25], ["Br", "8f", 0.1197, 0.1305, 0.0018], ["F", "8f", 0.1985, 0.3669, 0.5955]], "relaxed_in": "r²SCAN", "before_relaxation": {"source": "a calculated one from the Alexandria database", "space_group": "C2/c", "cell": {"a": 14.5, "b": 7.827, "c": 7.955, "beta": 105.93}, "sites": [["Ag", "8f", 0.1052, 0.1735, 0.3564], ["Ag", "8f", 0.1859, 0.4499, 0.8572], ["Br", "4e", 0, 0.4639, 0.25], ["Br", "8f", 0.1278, 0.1253, 0.0203], ["F", "8f", 0.1918, 0.3736, 0.5888]]}}, "notes_on_the_results": {"notes": ["Through its 3 Br and 2 F, each Ag shares edges with 4 Ag, and corners with 7 Ag (Ag–Br/F–Ag 67 to 152°).", "No lower state came from starting with parallel or opposed spins.", "By the formula's charges, there are holes on its Ag or its anions, which r²SCAN may spread too far. So the real crystal may have moments or a gap, as most other salts with such holes do in our calculations."]}, "run_times": {"relaxation_and_ground_state": ["The learned potential PET-MAD, first guess at the structure, which DFT may not use (18 atoms): 10 s on 4 vCPUs (AMD EPYC).", "r²SCAN single point, 3 runs (18 atoms): from 16 s (3×3×3 k-mesh, spin-polarised) to 74 s (280 k-points) on 4 vCPUs (Intel Xeon), summing to 2.0 min.", "r²SCAN single point, 14 runs (spin-polarised, light settings): from 12 s (18 atoms, 72 k-points) to 1.8 min (36 atoms, 36 k-points) on 16 vCPUs (Intel Xeon), summing to 8.2 min.", "r²SCAN relaxation (18 atoms, 96 k-points, 7 steps): 66 s on 4 vCPUs (Intel Xeon Platinum 8488C).", "r²SCAN single point with band energies (18 atoms, 120 k-points, bands at 172 k-points): 74 s on 4 vCPUs (Intel Xeon 6975P-C).", "Together these used 2.5 vCPU-hours."]}}